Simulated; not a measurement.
{"formula": "ZrRe2", "space_group": "P6_3/mmc", "property": "optical response and colour of a metal", "method": {"name": "r²SCAN", "program": "dft", "known_error": "In our tests on 21 metals, its reflectance near 633 nm missed the measured one by 4 percentage points in the median, but by 19 to 28 in copper, TiN and AuAl₂, and in an earlier test by 38 in VN."}, "notes": ["The spectrum is that of independent particles, without local fields or spin–orbit coupling. The free electrons' damping isn't calculated, but taken as 0.1 eV. The transitions between bands are smeared by 0.1 eV, and their lifetimes, which would smooth peaks and dips, are left out.", "A reflectance is a flat surface's at normal incidence, and the colour is that of its mirror reflection in daylight. They and ε are means over polarisations. The film is free-standing and has that mean ε, and the sunlight is AM1.5G. The sphere is far smaller than the wavelength, and a value for a range is a mean over photon energy.", "The lowest plasmon is taken as the first energy at which ε₁ rises through zero with an ε₂ under 2, or under 5 if that zero is sharp. The strongest peak of energy loss can lie far higher. Over 8 eV ε₁ often grazes zero, so the plasmon can be many eV wide, and another zero could have counted. Its energy hasn't been tested against measurement."], "values": {"unscreened_plasma_energy_of_free_electrons_eV": 4.14, "least_unscreened_plasma_energy_over_polarisations_eV": 4.02, "polarisation_of_plasmon_and_onset": "none, as they are those of the mean ε", "lowest_plasmon_eV": 21.69, "interband_onset_eV": null, "reflectance_percent": {"450 nm": 55, "550 nm": 61, "633 nm": 66, "650 nm": 67}, "permittivity_at_633_nm": {"ε1": -5.0, "ε2": 37}, "interband_ε2": {"0.5 eV": 72, "0.75 eV": 50, "1 eV": 38, "1.25 eV": 37, "1.5 eV": 40, "2 eV": 35, "3 eV": 21, "5 eV": 12}, "plasmonic_quality_−ε1/ε2_at_633_nm": 0.14, "colour_CIELAB": {"L*": 82, "a*": 2, "b*": 6, "C*": 6}, "sunlight_absorbed_by_an_opaque_piece_percent": 38, "daylight_through_a_10_nm_film_percent": 15, "width_of_hyperbolic_range_eV": 0.0, "absorption_of_a_small_sphere_in_water_um2_per_um3": {"400 to 700 nm": 11, "700 to 1350 nm": 3.0}, "mean_interband_ε2_from_800_to_2500_nm": 44}, "structure": {"cell": {"a": 5.274, "c": 8.651}, "sites": [["Zr", "4f", "1/3", "2/3", 0.0621], ["Re", "2a", 0, 0, 0], ["Re", "6h", 0.8286, 0.6572, 0.25]], "relaxed_in": "r²SCAN", "starting_structure": "a calculated one from the Materials Project"}, "ground_state": {"method": "r²SCAN", "program": "dft", "energy_above_hull_meV_per_atom": 0, "magnetic_order": "none"}, "notes_on_the_results": {"notes": ["The DFT code found the electrons' ground state again for the spectrum, with its own PAW datasets, at the structure that an earlier build had relaxed. The spectrum's ε₁ includes, at each photon energy, the part from the empty bands above those that are summed, and from the atoms' cores where their datasets allow that.", "The free electrons' plasma energy is 4.14 eV (4.0 across c and 4.4 along c). The mean ε₁ first rises through zero at 0.98 eV, but with an ε₂ of 41 that is too damped to count as a plasmon. The lowest zero that is sharp, or has little loss, is the plasmon at 21.69 eV.", "Up to 8 eV, the mean ε₂ of the transitions between bands has a local peak of 46 at 1.7 eV. It is already over 1 at 0.3 eV, the lowest energy that is looked at, so no onset is given. A clear window, in which it stays under 1 just above the plasmon, is looked for only where the plasmon lies under 5 eV.", "At 633 nm, depending on the polarisation, it reflects 66% across c and 68% along c, a contrast of 3 points by the unrounded values.", "The absorption of a small sphere of it in water has no strong, clear peak between 0.5 and 5 eV, but rises to 43 μm² per μm³ by 5 eV. The sphere's plasmon needs ε₁ near −3.5 and a small ε₂.", "From 1.39 eV to 1.93 eV, ε₁ is negative for one polarisation and positive for another, and that is the widest of several such stretches. But to count as hyperbolic it has to be larger in size than ε₂ in both, and no such range is 0.05 eV wide. Within that stretch it comes nearest at 1.72 eV, where ε is 16 + 49i across c and −13 + 40i along c."]}, "run_times": {"this_property": ["r²SCAN single point with independent-particle optics (12 atoms, 320 k-points, 125 empty bands, k·p interpolation between the k-points): 68 s on 16 vCPUs (Intel Xeon)."]}}